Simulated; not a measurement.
{"formula": "MgZr2Rh3", "space_group": "P4/mmm", "property": "relaxed structure and formation energy", "method": {"name": "r²SCAN", "program": "dft", "known_error": "On alloys and other crystals with few anions or none in our tests, it missed measured formation enthalpies by 0.05 eV per atom and volumes by 1.5% on average. Its competing phases and elements may have used any of our builds. Put on one zero, their energies agreed within 0.13 meV per atom in nine of ten, but about one magnetic run in fifty ended in another state."}, "notes": ["A learned potential took the relaxation's first steps, and DFT finished it. No distortion of lower symmetry was looked for, except any that an order of spins or orbitals brings, so the crystal may be unstable against one.", "The hull is built from a list of measured and predicted phases of these elements, in the same method. Most of those were relaxed by a learned potential and then loosely by DFT, which in a few left the potential's cell as it was.", "In our tests the cohesive energies of 22 transition metals missed by 0.4 eV per atom on average, and a compound carries its elements' errors in proportion.", "The states at the Fermi level are averaged over about 0.1 eV.", "A label such as Rh1 counts that element's sites, in the structure's order.", "The formation energy is relative to hcp Mg, ω-Zr (lower in r²SCAN than its usual form) and fcc Rh.", "Our list of phases has no other structure of this formula, so none was compared."], "values": {"formation_energy_eV_per_atom": -0.813, "energy_above_hull_meV_per_atom": 44, "cohesive_energy_eV_per_atom": 5.71, "band_gap_eV": 0.0, "states_at_fermi_level_per_eV_per_atom": 0.52, "unenhanced_sommerfeld_coefficient_mJ_per_K2_per_mol_of_atoms": 1.22, "density_g_per_cm3": 8.43, "volume_Å3_per_atom": 16.92, "magnetic_order": "none", "dimensions_of_bonding": 3, "is_polar": false, "nearest_neighbours_Å": {"Zr–Rh": 2.74, "Mg–Rh": 2.82}, "neighbours": {"Mg": "8 Rh at 2.82 Å, 2 Zr at 3.04 Å and 4 Mg at 3.29 Å", "Zr": "8 Rh (4 at 2.74 and 4 at 2.85 Å), 1 Mg at 3.04 Å and 5 Zr (4 at 3.29 and 1 at 3.30 Å)", "Rh1": "8 Zr at 2.85 Å and 6 Rh (2 at 3.10 and 4 at 3.29 Å)", "Rh2": "4 Zr at 2.74 Å, 4 Mg at 2.82 Å and 2 Rh at 3.10 and 3.19 Å"}, "lowest_mixture_of_other_formulas": [{"formula": "MgZrRh2", "space_group": "Fm-3m", "share_of_atoms": 0.667, "formation_energy_eV_per_atom": -0.85, "structure_is_from": "the Materials Project"}, {"formula": "ZrRh", "space_group": "Pnma", "share_of_atoms": 0.333, "formation_energy_eV_per_atom": -0.871, "structure_is_from": "the Materials Project"}], "energy_above_that_mixture_meV_per_atom": 44}, "structure": {"cell": {"a": 3.29, "c": 9.379}, "sites": [["Mg", "1a", 0, 0, 0], ["Zr", "2g", 0, 0, 0.324], ["Rh", "1d", 0.5, 0.5, 0.5], ["Rh", "2h", 0.5, 0.5, 0.17]], "relaxed_in": "r²SCAN", "before_relaxation": {"source": "a calculated one from the Alexandria database", "space_group": "P4/mmm", "cell": {"a": 3.314, "c": 9.433}, "sites": [["Mg", "1a", 0, 0, 0], ["Zr", "2g", 0, 0, 0.3237], ["Rh", "1d", 0.5, 0.5, 0.5], ["Rh", "2h", 0.5, 0.5, 0.1691]]}}, "notes_on_the_results": {"notes": ["No lower state came from starting with parallel or opposed spins."]}, "run_times": {"relaxation_and_ground_state": ["The learned potential PET-MAD, first guess at the structure, which DFT may not use (6 atoms): 18 s on 4 vCPUs (Intel Xeon).", "r²SCAN single point, 12 runs: from 6 s (6 atoms, 324 k-points, light settings) to 26 s (12 atoms, 200 k-points, spin-polarised, light settings) on 4 vCPUs (AMD EPYC), summing to 2.5 min.", "r²SCAN relaxation (6 atoms, 384 k-points, 5 steps): 12 s on 4 vCPUs (AMD EPYC).", "r²SCAN single point with band energies (6 atoms, 432 k-points, bands at 205 k-points): 16 s on 4 vCPUs (AMD EPYC).", "Together these used 13 vCPU-minutes."]}}